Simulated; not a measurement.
{"formula": "Cs2HfBrCl5", "space_group": "I4mm", "property": "orbital make-up of the electronic states", "method": {"name": "r²SCAN+rVV10, with Löwdin's projections of the states", "program": "our DFT code", "known_error": "In our tests on 61 crystals, our DFT code and VASP agreed within 0.05 eV on a centre and 1 point on a share nine times in ten, but another choice of orbitals often changes a share by 10 to 60% of itself, and typically moves a centre by 0.1 eV, or by 0.3 for an early metal's d and 0.7 for a metal's p."}, "notes": ["Our DFT code projects the states on free atoms' orbitals, made orthogonal by Löwdin's method, and our own script averages over energy, so counts and shares are approximate.", "A shell's centre is the mean energy of the middle 80% of its filled states, over all its element's atoms, and its marks are the means around their 10% and 90% points. Its count includes its share of the bonds, so a formally empty shell has one too.", "Energies are from the valence-band top, and states are counted down to −17 eV. A shell may have gaps between its marks, so its centre is a mean and needn't be a level. Weight in a distant band can pull a mark far out, and the centre too.", "The shares of the highest filled and the lowest empty state are means over any states that are degenerate with them. Those within 0.3 eV can differ, since a flatter band nearby can outweigh that state.", "The rest of the states lies in shells that aren't named, such as most elements' outer s, or in no orbital, as between the atoms. Most metals' empty p shells aren't projected on, so their neighbours' counts and shares take in part of that weight.", "The empty d shell of Cs isn't projected on, so the other atoms' shares take in part of that weight.", "These states are calculated without spin–orbit coupling, which would split Br 4p, Cs 5p and Hf 5d.", "The remaining notes are on the crystal's structure and ground state.", "The gap of a halide in r²SCAN+rVV10 is typically 25 to 35% too narrow, by our tests.", "With spin–orbit coupling a gap in r²SCAN+rVV10 is usually too narrow, so it needn't be nearer the real one than the gap without."], "structure": {"cell": {"a": 7.37, "c": 10.311}, "sites": [["Cs", "4b", 0, 0.5, 0], ["Hf", "2a", 0, 0, 0.2485], ["Br", "2a", 0, 0, 0.503], ["Cl", "2a", 0, 0, 0.0112], ["Cl", "8c", 0.2354, 0.2354, 0.2506]], "relaxed_in": "r²SCAN+rVV10", "starting_structure": "a calculated one from the Alexandria database"}, "values": {"filled_shells": {"Cs 5p": {"electrons_per_atom": 6.0, "centre_eV": -6.11, "lower_mark_eV": -6.2, "upper_mark_eV": -5.7}, "Hf 5d": {"electrons_per_atom": 2.4, "centre_eV": null, "lower_mark_eV": null, "upper_mark_eV": -2.0}, "Br 4p": {"electrons_per_atom": 5.5, "centre_eV": -0.9, "lower_mark_eV": -2.5, "upper_mark_eV": -0.2}, "Cl 3p": {"electrons_per_atom": 5.5, "centre_eV": -1.64, "lower_mark_eV": -2.9, "upper_mark_eV": -0.6}}, "shares_within_0.3_eV_of_the_valence_band_top_percent": {"Br 4p": 63, "Cl 3p": 35, "the rest": 1}, "shares_within_0.3_eV_of_the_conduction_band_bottom_percent": {"Hf 5d": 75, "Cl 3p": 14, "Br 4p": 3, "the rest": 9}, "shares_of_the_highest_filled_state_percent": {"Br 4p": 65, "Cl 3p": 34, "the rest": 1}, "shares_of_the_lowest_empty_state_percent": {"Hf 5d": 76, "Cl 3p": 10, "Br 4p": 2, "the rest": 12}}, "ground_state": {"method": "r²SCAN+rVV10", "program": "our DFT code", "energy_above_hull_meV_per_atom": 2, "magnetic_order": "none"}, "notes_on_the_results": {"notes": ["Part of Hf 5d lies far down, among the s bands, which pull its lower mark down to −13.7 eV, and can pull its centre too, which comes out at −3.65 eV, so neither is given as a value.", "The highest energy at which Cs 5p holds most of the states is −5.96 eV, and the next band begins 2.15 eV above that."]}, "run_times": {"this_property": ["Our DFT code, r²SCAN+rVV10 single point with density of states (9 atoms, 5×5×5 k-mesh, 11×11×11 k-mesh for the density of states): 57 s on 16 vCPUs (Intel Xeon)."]}}